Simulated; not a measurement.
{"formula": "WCr4Pt", "space_group": "F-43m", "property": "relaxed structure and formation energy", "method": {"name": "r²SCAN", "program": "dft", "known_error": "On magnetic metals in our tests, it missed measured formation enthalpies by 0.08 eV per atom and volumes by 2% on average. Its competing phases and elements may have used any of our builds. Put on one zero, their energies agreed within 0.13 meV per atom in nine of ten, but about one magnetic run in fifty ended in another state."}, "notes": ["A learned potential took the relaxation's first steps, and DFT finished it. No distortion of lower symmetry was looked for, except any that an order of spins or orbitals brings, so the crystal may be unstable against one.", "The values with spin–orbit coupling rest on a further run, with no atom moved and the spins started along c. All the others leave it out.", "The hull is built from a list of measured and predicted phases of these elements, in the same method. Most of those were relaxed by a learned potential and then loosely by DFT, which in a few left the potential's cell as it was.", "In our tests the cohesive energies of 22 transition metals missed by 0.4 eV per atom on average, and a compound carries its elements' errors in proportion.", "The states at the Fermi level are averaged over about 0.1 eV.", "The formation energy is relative to bcc W, antiferromagnetic bcc Cr and fcc Pt.", "Our list of phases has no other structure of this formula, so none was compared.", "r²SCAN puts the magnetic metals Cr, Fe and Co too low in energy beside many of their compounds, so one that has been made can seem unstable, most of all where that element is among its competing phases. In our tests, the formation energies of CoSb, Co₂P, Zr₂Co, HfCo₂, FeGe, FeSi and Cr₃Si lay about 0.1 to 0.2 eV per atom above measured ones, but those of Pt's alloys with Cr or Fe (CrPt₃, FePt, FePt₃ and Fe₃Pt) lay about as far below."], "caution": "Some of these results are doubtful; see the notes after them.", "structure": {"cell": {"a": 6.73}, "sites": [["W", "4a", 0, 0, 0], ["Cr", "16e", 0.6263, 0.6263, 0.6263], ["Pt", "4c", 0.25, 0.25, 0.25]], "relaxed_in": "r²SCAN", "before_relaxation": {"source": "a calculated one from the Alexandria database", "space_group": "F-43m", "cell": {"a": 6.768}, "sites": [["W", "4a", 0, 0, 0], ["Cr", "16e", 0.626, 0.626, 0.626], ["Pt", "4c", 0.25, 0.25, 0.25]]}}, "values": {"formation_energy_eV_per_atom": 0.172, "energy_above_hull_meV_per_atom": 332, "cohesive_energy_eV_per_atom": 4.43, "band_gap_eV": 0.0, "states_at_fermi_level_per_eV_per_atom": 1.12, "unenhanced_sommerfeld_coefficient_mJ_per_K2_per_mol_of_atoms": 2.63, "density_g_per_cm3": 12.79, "volume_Å3_per_atom": 12.7, "magnetic_order": "antiferromagnetic", "kind_of_order_is_decided_in_this_method": false, "net_moment_μB_per_formula_unit": 0.0, "formation_energy_with_spin_orbit_eV_per_atom": 0.177, "band_gap_with_spin_orbit_eV": 0.0, "states_at_fermi_level_with_spin_orbit_per_eV_per_atom": 1.07, "dimensions_of_bonding": 3, "is_polar": false, "nearest_neighbours_Å": {"Cr–Cr": 2.35, "Cr–Pt": 2.79, "W–Cr": 2.79}, "neighbours": {"W": "12 Cr at 2.79 Å and 4 Pt at 2.91 Å", "Cr": "6 Cr (3 at 2.35 and 3 at 2.40 Å), 3 W at 2.79 Å and 3 Pt at 2.79 Å [icosahedron]", "Pt": "12 Cr at 2.79 Å and 4 W at 2.91 Å"}, "lowest_mixture_of_other_formulas": [{"formula": "Cr", "share_of_atoms": 0.5}, {"formula": "CrPt", "space_group": "P4/mmm", "share_of_atoms": 0.333, "formation_energy_eV_per_atom": -0.477, "structure_is_from": "the Materials Project"}, {"formula": "W", "share_of_atoms": 0.167}], "energy_above_that_mixture_meV_per_atom": 332}, "notes_on_the_results": {"notes": ["The magnetic order is undecided, since the lowest states are too close to rank with confidence. DFT often gives a metal weak moments that the real one lacks, so this one's may not be real.", "In its magnetic order, a distortion strains the crystal by up to 0.6%, which is averaged out in the structure that is given."]}, "run_times": {"relaxation_and_ground_state": ["The learned potential PET-OMat, first guess at the structure, which DFT may not use (6 atoms): 8 s on 4 vCPUs (AMD EPYC).", "r²SCAN single point, 19 runs: from 6 s (6 atoms, 8×8×8 k-mesh, light settings) to 1.7 min (6 atoms, 1,152 k-points, spin-polarised) on 4 vCPUs (Intel Xeon), summing to 13 min.", "r²SCAN single point (12 atoms, 256 k-points, spin-polarised, light settings): 12 s on 16 vCPUs (Intel Xeon).", "r²SCAN relaxation, 2 runs (6 atoms, 8×8×8 k-mesh): 10 s (4 steps) and 15 s (5 steps) on 4 vCPUs (Intel Xeon).", "r²SCAN relaxation, 3 runs (6 atoms, spin-polarised): from 19 s (8×8×8 k-mesh, 6 steps) to 31 s (432 k-points, 13 steps) on 16 vCPUs (Intel Xeon), summing to 73 s.", "r²SCAN single point with band energies (6 atoms, 1,152 k-points, bands at 433 k-points, spin-polarised): 50 s on 16 vCPUs (Intel Xeon).", "r²SCAN single point with density of states (6 atoms, 6×6×6 k-mesh, 12×12×12 k-mesh for the density of states, spin-polarised): 11 s on 16 vCPUs (Intel Xeon).", "r²SCAN+SOC single point with density of states (6 atoms, 6×6×6 k-mesh, 12×12×12 k-mesh for the density of states): 76 s on 16 vCPUs (Intel Xeon).", "Together these used 1.9 vCPU-hours."]}}